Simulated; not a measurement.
{"step": "Si–H → H in one of that atom's back bonds", "site": "a dangling bond on Si, backed by three C", "place": "0.7 Å into the 4H-SiC from interface 1, the Si face, (0001), of 4H-SiC under nitrided SiO₂", "stack": "nitrided SiO₂ on the polar faces of 4H-SiC", "model": "The clean cell has 283 atoms and is 11.1 × 11.1 Å in the plane. It repeats 15 Å of 4H-SiC and 12 Å of amorphous SiO₂, with no vacuum. In the plane the 4H-SiC has r²SCAN's lattice constant (a = 3.078 Å). The film is one small, fully bonded network of about 2.3 g/cm³, which stands in for the glass. It has five N atoms near interface 1, but its band edges and permittivity are taken as the pure oxide's. Interface 1 has six Si–O and five Si–N bonds to the film, with one C adatom on three Si. Interface 2 has three C–Si and three C–O bonds to the film, with eight threefold N atoms in place of C. The cell is one of 48 networks that were annealed by switching bonds under a model of springs, with three H atoms on chosen sorts of site. The learned potential PET-MAD relaxed the lowest, and r²SCAN chose among eight for a low energy, a clean gap, a small field in the channel and a usual density. The cell was aged until 47 anneals and pushes with PET-MAD proposed nothing that r²SCAN put 0.01 eV lower. r²SCAN then relaxed its atoms and its period. A real interface has many local structures, and this is only one.", "method": "Plane-wave PAW DFT in our DFT code, with waves that fade out about a cutoff of 510 eV and end at 561, the one k-point (¼, ¼, ¼) and 0.01 eV of Gaussian smearing. A model of springs sketched routes for this step, with its possible partners and the sides from which they meet. A learned potential followed those, and proposed 3 routes. The meta-GGA r²SCAN took a single point at each one's top, and relaxed the ends of each, with all atoms free in a fixed lattice. It ran a climbing-image nudged elastic band of five inner images on 3 of them, and the one with about the lowest top is given, with a preference for the named bonds and for low ends. The screened hybrid HSE06 then relaxed that route's ends and band again. The values in the double range-separated hybrid HISS are single points on HSE06's structures. The values in the GGA RPBE are single points on r²SCAN's structures. The periodic images of each stage's fitted dipole are removed by this study's own model of layered dielectrics. Every functional's start, top and end were solved with a search for lower electronic states. This is one step at one site of one model, and another mechanism can be lower. The energies have no vibrations, tunnelling or temperature.", "known_errors": "Against 10 measured activation energies of H₂'s reaction with dangling bonds and of the H's loss, with zero-point terms, HSE06 was 0.35 eV off on average (16% of their size). That missed our marks, but beat predicting no change between like cases. The others' mean misses were: HISS 0.36 eV (17%), r²SCAN 0.39 eV (18%). At the Si and Ge of a channel, its barriers counted from H₂ in the gas were on average 0.33 eV too low (21%), and its energies to free an H atom 0.48 eV too high (18%). Some of the measured barriers count from H₂ dissolved in the oxide, which could move that first error by 0.1 eV (6%) either way. Those are all in Si, SiGe, SiC or SiO₂, and no other material's, passivant's or step's energy was checked. In 162 cases drawn at random, a wider search from another seed found a top over 0.1 eV lower in r²SCAN for 11, by up to 1.05 eV (65% of its barrier). In 124 cases, VASP's r²SCAN barrier on the same structures differed by 0.01 eV on average (0.9%).", "conventions": "The reaction energy is the end's less the start's. Each is this route's own local minimum, with the reactants or the products side by side, and their lowest form can lie well under it. Atoms keep their numbers in the clean stack, but for added ones and the site's own H, which follow those, and z runs across the layers. Each near atom is given in one periodic image, so a bond may cross the cell's edge. An IAO charge is an atom's charge in our DFT code's intrinsic atomic orbitals.", "bonds_in_HSE06": {"broken": ["C161–Si177"], "formed": ["C161–H284"]}, "barrier_eV": {"HSE06": 3.37, "HISS": 3.6, "r²SCAN": 3.34, "RPBE": 3.21}, "reverse_barrier_eV": {"HSE06": 0.15, "HISS": 0.2, "r²SCAN": 0.11, "RPBE": 0.1}, "reaction_energy_eV": {"HSE06": 3.22, "HISS": 3.4, "r²SCAN": 3.23, "RPBE": 3.1}, "agreement_of_the_functionals": {"spread_of_the_barrier": "0.39 eV, or 12% of HSE06's barrier", "all_give_the_reaction_energy_one_sign": true}, "paths": {"HSE06": {"distance_along_it_angstrom": [0.0, 0.46, 0.88, 1.3, 1.78, 2.04, 2.27], "uncorrected_energy_eV": [0.0, 0.19, 0.86, 2.29, 3.37, 3.26, 3.22], "lengths_angstrom": {"C161–Si177": [1.9, 1.89, 1.93, 2.14, 2.38, 2.54, 2.69], "C161–H284": [2.73, 2.49, 2.15, 1.79, 1.35, 1.18, 1.13]}}, "r²SCAN": {"distance_along_it_angstrom": [0.0, 0.32, 0.71, 1.05, 1.44, 1.8, 2.23], "uncorrected_energy_eV": [0.0, 0.08, 0.49, 1.35, 2.77, 3.34, 3.23], "lengths_angstrom": {"C161–Si177": [1.9, 1.89, 1.9, 2.01, 2.24, 2.41, 2.67], "C161–H284": [2.73, 2.58, 2.31, 2.01, 1.69, 1.35, 1.15]}}}, "hydrogen's_vibrations_in_r²SCAN": {"moving_atoms_with_all_others_held": ["H284"], "harmonic_modes_per_cm": {"start": [774, 806, 2190], "top": ["733i", 867, 1842], "end": [782, 1058, 2294]}, "zero_point_energy_to_add_eV": {"barrier": {"H": -0.066, "D": -0.047}, "reverse_barrier": {"H": -0.088, "D": -0.063}, "reaction_energy": {"H": 0.023, "D": 0.016}}}, "rates": {"about": "Estimates as (kT/h) exp(−barrier/kT), with any zero-point term above, and with no entropy or tunnelling. They are for atoms that already lie as at that end, so the supply of a reactant isn't in them. A barrier under 0.15 eV has none, nor has a path with no top between its ends, or an end that is held or that lies over a dip. The isotope ratio is from the harmonic partition functions of the modes above. An error of 0.1 eV is a factor of 18 at 125 °C, and of 6 at 400 °C.", "forward at 125 °C": {"log10_per_second": {"HSE06": -28.9, "HISS": -31.8, "r²SCAN": -28.5, "RPBE": -26.9}, "spread_in_decades": 4.9, "rate_over_that_with_D_for_every_moving_H": 1.9}, "forward at 400 °C": {"log10_per_second": {"HSE06": -11.6, "HISS": -13.3, "r²SCAN": -11.4, "RPBE": -10.4}, "spread_in_decades": 2.9, "rate_over_that_with_D_for_every_moving_H": 1.6}}, "electrons_in_HSE06": {"gap of 4H-SiC, eV": 3.13, "start": {"iao_charges": {"H284": -0.11, "Si177": 0.9, "C161": -1.06}}, "top": {"iao_charges": {"H284": 0.13, "Si177": 0.52, "C161": -1.0}, "localised orbitals over the valence edge of 4H-SiC": [{"eV": 0.96, "spin": "both", "filling": 1.0, "largest_shares": {"Si177": 0.34, "C161": 0.15, "H284": 0.14, "C164": 0.05}}]}, "end": {"iao_charges": {"H284": 0.13, "Si177": 0.48, "C161": -0.98}, "localised orbitals over the valence edge of 4H-SiC": [{"eV": 0.77, "spin": "both", "filling": 1.0, "largest_shares": {"Si177": 0.42, "H284": 0.1, "C164": 0.08, "C163": 0.07}}]}}, "ends_in_HSE06": {"start": [{"atom": "H284", "bonds_angstrom": {"Si177": 1.48}}, {"atom": "Si177", "bonds_angstrom": {"H284": 1.48, "C163": 1.894, "C161": 1.897, "C164": 1.9}, "bond_angles_degrees": [107.4, 108.7, 109.3, 110.0, 110.1, 111.3]}, {"atom": "C161", "bonds_angstrom": {"Si174": 1.872, "Si177": 1.897, "Si173": 1.919, "Si146": 1.92}, "bond_angles_degrees": [105.6, 106.1, 110.5, 110.7, 111.3, 112.2]}], "end": [{"atom": "H284", "bonds_angstrom": {"C161": 1.134, "Si177": 1.699}, "bond_angles_degrees": [142.3]}, {"atom": "Si177", "bonds_angstrom": {"H284": 1.699, "C163": 1.939, "C164": 1.939}, "bond_angles_degrees": [100.3, 101.2, 105.3]}, {"atom": "C161", "bonds_angstrom": {"H284": 1.134, "Si174": 1.853, "Si173": 1.891, "Si146": 1.905}, "bond_angles_degrees": [93.7, 93.7, 108.4, 114.2, 119.0, 126.9]}]}, "near_atoms_in_HSE06_angstrom": {"start": {"H284": [1.15, 0.35, 0.88], "C161": [-0.59, -0.19, -1.15], "Si177": [1.14, 0.36, -0.6], "Si174": [-1.88, 1.07, -0.63], "Si173": [-1.01, -1.95, -0.51], "O255": [-2.08, 1.03, 0.99], "O241": [-1.01, -2.24, 1.13], "C163": [2.44, -0.85, -1.26], "C164": [1.55, 2.1, -1.22], "Si146": [-0.57, -0.16, -3.07], "C158": [0.35, -3.08, -1.17], "C162": [-1.42, 2.8, -1.21], "Si176": [2.11, -2.58, -0.64], "Si169": [0.27, 3.34, -0.62], "O232": [2.4, -2.45, 0.97], "C155": [-2.74, -2.41, -1.13], "C156": [-3.59, 0.57, -1.19], "Si148": [2.43, -0.86, -3.13], "Si149": [1.56, 2.09, -3.11], "N186": [3.95, -0.13, 1.1], "Si179": [4.12, -0.33, -0.61], "Si180": [3.24, 2.65, -0.62], "O251": [2.99, 2.83, 1.01], "C128": [-2.28, -0.64, -3.7]}, "top, those over 0.1 Å from the start": {"H284": [0.0, 0.0, 0.0], "C161": [-0.71, -0.23, -1.13], "Si177": [1.44, 0.45, -0.36]}, "end, those over 0.1 Å from the start": {"H284": [-0.03, -0.01, -0.37], "C161": [-0.8, -0.26, -1.16], "Si177": [1.58, 0.49, -0.16]}}, "other_routes_in_r²SCAN": ["Its top lies 0.02 eV over the given one's.", "Its top lies 0.10 eV over the given one's."], "run_times": ["r²SCAN relaxation in our DFT code (283 atoms): 42 s on 16 vCPUs (AMD EPYC).", "r²SCAN single point with a search for lower states in our DFT code, 4 runs (283 atoms): 96 to 287 s each on 16 vCPUs (AMD EPYC, Intel Xeon).", "sketches of the reaction's routes from a model of springs: 3 s on 2 vCPUs (AMD EPYC).", "searches for saddles and their ends with a learned potential, and not DFT (283 atoms): 7 s on one shared H100.", "r²SCAN single point in our DFT code, 3 runs (283 atoms): 31 to 58 s each on 16 vCPUs (AMD EPYC, AMD EPYC 9755).", "r²SCAN relaxation of a reaction's end in our DFT code, 6 runs (283 atoms): 55 to 209 s each on 16 vCPUs (AMD EPYC, Intel Xeon).", "r²SCAN elastic band in our DFT code, 3 runs (283 atoms): 382 to 1,204 s each on 16 vCPUs (AMD EPYC, Intel Xeon, Intel Xeon 6975P-C).", "HSE06 relaxation in our DFT code (283 atoms): 272 s on 16 vCPUs (AMD EPYC).", "HSE06 single point with a search for lower states in our DFT code (283 atoms): 34 s on one H100.", "HSE06 relaxation of a reaction's end in our DFT code, 2 runs (283 atoms): 340 to 372 s each on 16 vCPUs (Intel Xeon, Intel Xeon Platinum 8488C).", "HSE06 elastic band in our DFT code (283 atoms): 1,545 s on 32 vCPUs (Intel Xeon).", "HSE06 single point with a search for lower states in our DFT code, 3 runs (283 atoms): 550 to 1,115 s each on 32 vCPUs (AMD EPYC, Intel Xeon).", "HISS single point with a search for lower states in our DFT code, 3 runs (283 atoms): 537 to 1,595 s each on 32 vCPUs (AMD EPYC, Intel Xeon).", "HISS single point with a search for lower states in our DFT code (283 atoms): 56 s on one H200.", "RPBE single point with a search for lower states in our DFT code, 4 runs (283 atoms): 98 to 116 s each on 16 vCPUs (AMD EPYC, Intel Xeon).", "r²SCAN displacements of hydrogen in our DFT code, 3 runs (283 atoms): 162 to 227 s each on 16 vCPUs (AMD EPYC, AMD EPYC 9755, Intel Xeon 6975P-C)."]}